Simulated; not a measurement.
{"formula": "AgCuF6", "space_group": "R-3", "property": "effective masses", "method": {"name": "r²SCAN without spin–orbit coupling or phonons, as the bare bands' conductivity masses, averaged over each edge's carriers at 300 K", "program": "The DFT code and BoltzTraP2 26.3.1", "known_error": "We have no test on magnets, whose masses depend strongly on the functional."}, "notes": ["A carrier's mass is the harmonic mean over directions.", "The distance to the next band is the least at one k-point, among the states within 0.1 eV of the edge.", "A density-of-states mass is that of one band with both spins which would hold as many carriers.", "The moments are held in their order, which a real crystal may have lost at 300 K. Another order, even of nearly the same energy, can halve or double a heavy mass.", "Coordinates of k are in the reciprocal axes of the conventional cell.", "The remaining notes are on the crystal's structure and ground state.", "r²SCAN can choose the wrong magnetic order, or give one to a crystal that really has none."], "caution": "Some of these results are doubtful; see the notes after them.", "values": {"electron_mass_mₑ": 2.6, "electron_masses_by_direction_mₑ": {"in the ab plane": 4.0, "along c": 1.6}, "electron_density_of_states_mass_mₑ": 7.7, "effective_density_of_conduction_states_at_300_K_per_cm3": 5.3e+20, "conduction_bottom_at": "near k = (0.11, 0.22, 0.91)", "distance_to_the_next_conduction_band_of_its_spin_eV": 0.0, "distance_to_the_conduction_bottom_of_the_other_spin_eV": 0.28, "hole_mass_mₑ": 2.1, "hole_masses_by_direction_mₑ": {"in the ab plane": 1.9, "along c": 2.9}, "hole_density_of_states_mass_mₑ": 3.7, "effective_density_of_valence_states_at_300_K_per_cm3": 1.8e+20, "valence_top_at": "zone-boundary point k = (0.5, 0, 0.5)", "distance_to_the_next_valence_band_of_its_spin_eV": 0.07, "distance_to_the_valence_top_of_the_other_spin_eV": 0.48}, "structure": {"cell": {"a": 5.027, "c": 13.683}, "sites": [["Ag", "3a", 0, 0, 0], ["Cu", "3b", 0, 0, 0.5], ["F", "18f", 0.018, 0.3742, 0.246]], "relaxed_in": "r²SCAN", "starting_structure": "a calculated one from the Alexandria database"}, "ground_state": {"method": "r²SCAN", "program": "dft", "energy_above_hull_meV_per_atom": 1, "magnetic_order": "ferrimagnetic"}, "notes_on_the_results": {"notes": ["HSE06 puts the conduction bottom at zone-boundary point k = (0, 0.5, 1), so the electrons' masses may differ from these.", "The gap of these bands, 1.02 eV, is well under HSE06's, 2.55, but HSE06 can overstate the gaps of such compounds, so either may be the nearer.", "The remaining notes are on the crystal's structure and ground state.", "Without a U, the gap in r²SCAN of a compound with moments on an open d shell can be several times too narrow."]}, "run_times": {"this_property": ["r²SCAN single point with band energies, 5 runs (8 atoms, 432 k-points, spin-polarised): from 8 s (bands at 90 k-points) to 17 s (bands at 320 k-points) on 16 vCPUs (AMD EPYC), summing to 62 s.", "r²SCAN single point with band energies (8 atoms, 432 k-points, bands at 1 k-point, spin-polarised): 20 s on 4 vCPUs (AMD EPYC).", "BoltzTraP2, band interpolation and Boltzmann transport (8 atoms, 7 bands, 617 irreducible k-points): 10 s on 4 vCPUs (AMD EPYC).", "Together these used 19 vCPU-minutes."]}}